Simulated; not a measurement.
{"formula": "Cu2O(SO4)", "space_group": "C2/m", "property": "relaxed structure and ground state", "method": {"name": "r²SCAN+D4", "program": "dft", "in_general": "The crystal is relaxed with density functional theory in a plane-wave PAW code, using r²SCAN+D4, with spin. That is r²SCAN, a meta-GGA functional, with the D4 correction for dispersion forces. DFT starts from a learned potential's guess (PET-MAD or PET-OMat) where that lies near the starting structure, and from the starting structure too where the guess goes far. A few collinear magnetic orders are tried wherever a moment survives, and the relaxation keeps the starting symmetry unless such an order lowers it. All this is at 0 K, for perfectly ordered crystals, without zero-point energy, spin–orbit coupling or a Hubbard U. D4 adds an attraction between pairs of atoms, whose strength goes by their elements, their numbers of neighbours and their estimated charges, and a term for triples. For many elements the pairs' strength can change abruptly with the number of neighbours, which put steps of up to 40 meV per atom in the energies of their measured crystals as we scaled the cells. Such steps turned up with Be, Na, Mg, K, Ca, Cr, Mn, Fe, Co, Ni, Rb, Sr, Tc, Ru, Pd, In, Sn, Cs, Ba, Eu, Re, Os, Tl and Pb, though seldom with some of them. Smaller ones, of up to about 7 meV per atom, also turned up with some of the other elements, most often Mo and W."}, "structure": {"cell": {"a": 9.3, "b": 6.273, "c": 7.584, "beta": 122.02}, "sites": [["Cu", "4e", 0.25, 0.25, 0], ["Cu", "4i", 0.0713, 0, 0.2197], ["S", "4i", 0.4027, 0, 0.6835], ["O", "4i", 0.1501, 0, 0.0214], ["O", "4i", 0.2968, 0, 0.4555], ["O", "4i", 0.3044, 0, 0.7824], ["O", "8j", 0.0148, 0.307, 0.7461]], "relaxed_in": "r²SCAN+D4", "starting_structure": "a measured one from the Crystallography Open Database", "before_relaxation": {"space_group": "C2/m", "cell": {"a": 9.37, "b": 6.319, "c": 7.639, "beta": 122.34}, "sites": [["Cu", "4e", 0.25, 0.25, 0], ["Cu", "4i", 0.0721, 0, 0.2182], ["S", "4i", 0.3976, 0, 0.6843], ["O", "4i", 0.1514, 0, 0.0217], ["O", "4i", 0.2947, 0, 0.4593], ["O", "4i", 0.2962, 0, 0.7768], ["O", "8j", 0.0084, 0.3094, 0.7502]]}}, "values": {"volume_Å3_per_atom": 11.73, "density_g_per_cm3": 4.23, "formation_energy_eV_per_atom": -1.112, "band_gap_eV": 1.11, "least_direct_gap_eV": 1.12, "magnetic_order": "antiferromagnetic", "net_spin_moment_μB_per_formula_unit": 0.0, "largest_atomic_spin_moment_μB": 0.65}, "measured": ["Measured at an unlisted temperature: a = 9.370 Å, b = 6.319 Å, c = 7.639 Å and β = 122.34° (Effenberger, Monatshefte für Chemie - Chemical Monthly, 1985; COD 9009694). The relaxed volume is 1.8% smaller. In the measured cell, the relaxed fractional coordinates put every atom within 0.09 Å of its measured place."], "notes_on_the_results": {"notes": ["Relaxed Cu₂O(SO₄): space group C2/m, 16 atoms in the primitive cell, 11.73 Å³ per atom, 4.23 g/cm³", "Neighbours: Cu1 has 6 O (2 at 1.87, 2 at 2.04 and 2 at 2.52 Å) [CuO₆ octahedron, uneven bonds, angles 79 to 101°]. Cu2 has 5 O (2 at 1.90, 1 at 1.99 and 2 at 2.15 Å) [distorted CuO₅ trigonal bipyramid]. S has 4 O (1 at 1.46, 1 at 1.47 and 2 at 1.50 Å). O1 has 4 Cu (2 at 1.87, 1 at 1.90 and 1 at 1.99 Å). O2 has 1 S at 1.47 Å and 1 Cu at 1.90 Å (S–O–Cu 146°). O3 has 1 S at 1.46 Å and 2 Cu at 2.52 Å. O4 has 1 S at 1.50 Å and 2 Cu at 2.04 and 2.15 Å. The shortest Cu–Cu distance is 2.86 Å.", "Formation energy: −1.112 eV per atom, from fcc Cu (space group Fm-3m), orthorhombic S₈ (space group Fddd) and O₂ molecules.", "Magnetism: antiferromagnetic, with no net moment. Spins are parallel out to 2.86 Å, and opposed in half of the Cu1–Cu2 pairs at 2.98 Å and in all of the Cu1–Cu1 pairs at 3.14 Å. The spins form (010) layers 1.6 Å apart, two up and two down. The moments within atomic spheres, whose radii are about 0.4 of each atom's shortest bond and so grow with it, are Cu1 ±0.63; Cu2 ±0.65; O1 ±0.20; O4 ±0.05 and ±0.02 μB.", "This is the lowest state found from 15 collinear starts. On the structure relaxed from parallel spins, rougher runs with fewer k-points give the states these energies in meV per Cu, by the share of pairs that are opposed: this order (none of Cu2–Cu2 at 2.88 Å, half of Cu1–Cu2 at 2.96 Å, none of Cu1–Cu1 at 4.65 Å and all of Cu2–Cu2 at 4.90 Å), −8.2; none of Cu2–Cu2 at 2.88 Å, half of Cu1–Cu2 at 2.96 Å, none of Cu1–Cu1 at 4.65 Å and none of Cu2–Cu2 at 4.90 Å, −8.2; none of Cu2–Cu2 at 2.88 Å, half of Cu1–Cu2 at 2.96 Å, all of Cu1–Cu1 at 4.65 Å and none of Cu2–Cu2 at 4.90 Å, −6.8; all of Cu2–Cu2 at 2.88 Å, none of Cu1–Cu2 at 2.96 Å, all of Cu1–Cu1 at 4.65 Å and all of Cu2–Cu2 at 4.90 Å, −4.0; parallel, 0. With each relaxed and with the full k-points, this state lies 11.4 meV per Cu below parallel spins. The list leaves out further states, from −5.3 up.", "This order shifts atoms by up to 0.02 Å, which is averaged out in the structure above. Before that averaging, Cu1 has 6 O (4 at 1.87 to 2.05 and 2 at 2.50 to 2.53 Å).", "Band gap (r²SCAN+D4): 1.11 eV, indirect. The least direct gap is 1.12 eV. That is in the zone of the magnetic cell, which is twice as large as the crystal's primitive cell and folds its bands."]}, "run_times": {"this_calculation": ["r²SCAN+D4 single point, 6 runs (16 atoms): from 10 s (64 k-points, light settings) to 26 s (64 k-points, spin-polarised, light settings) on 4 vCPUs (Intel Xeon), summing to 1.7 min.", "r²SCAN+D4 single point, 16 runs (spin-polarised): from 5 s (16 atoms, 64 k-points, light settings) to 38 s (32 atoms, 120 k-points) on 16 vCPUs, summing to 2.9 min.", "r²SCAN+D4 relaxation, 4 runs (spin-polarised): from 14 s (16 atoms, 100 k-points, 6 steps) to 22 s (16 atoms, 100 k-points, 8 steps) on 16 vCPUs (AMD EPYC), summing to 72 s.", "r²SCAN+D4 single point with band energies, 2 runs (32 atoms, 120 k-points, spin-polarised): 50 s (bands at 47 k-points) and 55 s (bands at 85 k-points) on 16 vCPUs (AMD EPYC).", "Together these used 1.7 vCPU-hours."]}}